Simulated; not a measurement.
{"formula": "Li2GeSiSe4", "space_group": "Pmn2_1", "property": "band gap", "method": {"name": "HSE06, without phonons or spin–orbit coupling, but for the values that name the coupling", "program": "dft", "known_error": "In our tests on 150 semiconductors to which it gave 1 to 4 eV, HSE06 missed the measured gap by 0.3 eV on average, and was up to about 1 eV too narrow in ionic ones."}, "notes": ["Coordinates of k are in the reciprocal axes of the conventional cell."], "structure": {"cell": {"a": 9.238, "b": 6.711, "c": 6.146}, "sites": [["Li", "4b", 0.2482, 0.1851, 0], ["Ge", "2a", 0, 0.707, 0.01], ["Si", "2a", 0, 0.3413, 0.4832], ["Se", "2a", 0, 0.343, 0.1063], ["Se", "2a", 0, 0.6684, 0.5948], ["Se", "4b", 0.2079, 0.1912, 0.5854]], "relaxed_in": "r²SCAN", "starting_structure": "a calculated one from the Alexandria database"}, "values": {"band_gap_eV": 1.98, "gap_type": "indirect", "valence_top_at": "zone-boundary point k = (0.5, 0.5, 0.5)", "conduction_bottom_at": "zone-boundary point k = (0, 0.5, 0)", "least_direct_gap_eV": 2.34, "least_direct_gap_at": "zone-boundary point k = (0.5, 0.5, 0.5)", "band_gap_with_spin_orbit_eV": 1.97}, "ground_state": {"method": "r²SCAN", "program": "dft", "energy_above_hull_meV_per_atom": 33, "band_gap_eV": 1.59, "magnetic_order": "none"}, "notes_on_the_results": {"notes": ["The gap with spin–orbit coupling is HSE06's, less the 0.01 eV that the coupling takes from the gap in r²SCAN on this structure."]}, "run_times": {"this_property": ["HSE06 single point with band energies (16 atoms, 24 k-points, bands at 5 k-points): 51 s on 16 vCPUs (Intel Xeon).", "r²SCAN+SOC single point with band energies (16 atoms, 24 k-points, with a search for the band edges over many further k-points): 2.4 min on 16 vCPUs (Intel Xeon).", "Together these used 52 vCPU-minutes.", "Of these, the runs added for a study of the band edges with spin–orbit coupling (methods run: r²SCAN+SOC) used 38 vCPU-minutes.", "A calculation may also rest on runs that weren't added for it."]}}